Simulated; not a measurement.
{"material": "PdPb₂ on AlGaN₂(000-1)", "family": "contacts to nitride semiconductors", "design": {"semiconductor": "AlGaN2", "face": "(000-1)", "contact": "PdPb2"}, "name": "PdPb₂ on AlGaN₂(000-1)", "semiconductor": "AlGaN2", "semiconductor_face": "(000-1)", "contact": "PdPb2", "contact_structure": "relaxed from COD 1524520", "contact_space_group": "I4/mcm", "spin": "none, so any magnetic order is left out", "terminating_element": null, "segregated_element": null, "method": "Periodic cells of alternating semiconductor and contact, each with two interfaces and its own orientation of the contact, which takes the strain. The learned potential PET-MAD chose each cell's endings and arrangement. Our DFT code then relaxed all but the semiconductor's middle in r²SCAN (PAW, 480 eV). A barrier joins r²SCAN's Fermi level to the bulk's HSE06 band edges through the electrostatic potential in that middle, with spin–orbit coupling in the valence edge. It is the named face's, and the interface energy is the mean of that face's and the opposite one's. The interface energy is against the bulk semiconductor and the strained contact, whose strain energy is the learned potential's, at the chemical potentials given, which are in the middle of any range that is left free, and against the pure element for any added atoms. That with no reservoir has each cell at the potentials that favour it least, of those that the two crystals allow with the difference between the two mixed elements held as given. A relaxation has settled once its forces are under 0.12 eV/Å and the next step promises under 0.03 eV, or once they are under 0.35 eV/Å and two steps have gained under 0.03 eV.", "check_against_measurements": {"summary": "This method failed its comparison with measurements on such contacts. Against published electron barriers of 13 contacts on GaN and AlN, it was 1.16 eV off (root mean square), though studies of n-type and p-type layers differ by more than that among themselves. Within one study, the difference between two contacts was 1.00 eV off, which is worse than the 0.42 eV of predicting none. AlGaN₂, BN, most compounds and interface energies are unchecked. That comparison came before the search was made to favour stoichiometric faces, and a rerun of most of its cases was still worse than predicting none. The calculated gaps of GaN and AlN are 3.15 and 5.61 eV, against a measured 3.43 (Liu et al., MRS Proceedings) and 6.02 (Physical Review B 82, 075208, 2010). So these values are this method's, and aren't known to be a real contact's.", "properties": {}}, "notes": ["across this face the ordered alloy is a stack of pure planes, and each face is tried with only three of its four endings, so which parent compound's layer the contact meets, and a surplus of up to a plane, needn't be a preference", "on this polar face the barrier is rough, as the potential's slope in the semiconductor's middle is followed in a straight line to the face", "every interface is clean and at 0 K; the search lets the outer 3 to 4 Å of each crystal mix, which for a reactive metal can take up most or all of the contact, as that may be only 11 Å thick", "the search is short and can miss the lowest arrangement, and the barriers have no image lowering or band bending", "the k-mesh is shifted to leave out the zone's centre, so states at a band's very edge aren't sampled; a negative barrier means that the Fermi level lies in the band, and its size is rough", "VASP supplied the band edges' small steps from the k-mesh to the true extrema, and the spin–orbit shift", "the two mixed elements' chemical potentials differ as the energies of formation of AlN and GaN do, or as nearly as the contact allows", "in choosing the cells, any more or less N than a stoichiometric face has was priced at whichever end of the semiconductor's range of chemical potentials favours it least", "AlGaN₂ is an ordered crystal, which stands for the alloy with equal parts", "the search could add or remove outer atoms, so the element that meets the contact needn't be the one that usually ends this face"], "electron_barrier_eV": 2.96, "hole_barrier_eV": 1.22, "hse06_band_gap_eV": 4.18, "interface_energy_J_per_m2": 1.92, "interface_energy_with_no_reservoir_J_per_m2": 2.01, "values_are": "means over the cells", "cells_without_a_result": 0, "barrier_standard_error_eV": 0.14, "barrier_standard_error_is": "from the 0.27 eV by which such a contact's cells usually scatter", "chemical_potentials_against_the_elements_eV": {"Al": -2.6, "Ga": -0.65, "N": -0.65, "Pd": -0.33, "Pb": -0.17}, "cells": [{"contact_face": "(101)", "contact_strains_percent": [-0.1, -4.9], "area_angstrom2": 60.0, "formula": "Al35Ga28N63Pb27Pd16", "electron_barrier_eV": 3.08, "hole_barrier_eV": 1.11, "interface_energy_J_per_m2": 1.89, "rough_electron_barrier_at_the_opposite_face_eV": 1.21, "k_mesh": [6, 2, 1], "largest_force_eV_per_angstrom": 0.08, "relaxation_settled": true, "thickest_mixed_layer_angstrom": 0.0, "contact_atoms": 43, "contact_atoms_over_3.6_angstrom_from_the_semiconductors": 29, "structure_from_the_learned_potential": {"lattice_angstrom": [[4.718, 2.724, 0.0], [-7.864, 8.172, 0.0], [2.084, 0.98, 40.052]], "species": ["Pb", "Pb", "Pd", "Pd", "Pb", "Pb", "Pb", "Pd", "Pb", "Pd", "Pb", "Pb", "Pd", "Al", "Al", "Al", "N", "Al", "N", "N", "N", "N", "N", "N", "Al", "Al", "Al", "Ga", "Ga", "Ga", "Ga", "N", "N", "N", "N", "N", "N", "N", "Ga", "Ga", "Ga", "Al", "Al", "Al", "Al", "Al", "Al", "Al", "N", "N", "N", "N", "N", "N", "N", "Ga", "Ga", "Ga", "Ga", "Ga", "Ga", "Ga", "N", "N", "N", "N", "N", "N", "N", "Al", "Al", "Al", "Al", "Al", "Al", "Al", "N", "N", "N", "N", "N", "N", "N", "Ga", "Ga", "Ga", "Ga", "Ga", "Ga", "Ga", "N", "N", "N", "N", "N", "N", "N", "Al", "Al", "Al", "Al", "Al", "Al", "Al", "N", "N", "N", "N", "N", "N", "N", "Ga", "Ga", "Ga", "Ga", "Ga", "Ga", "Ga", "N", "N", "N", "N", "N", "N", "N", "Al", "Al", "Al", "Al", "Al", "Al", "Al", "N", "N", "N", "N", "N", "N", "N", "Pd", "Pd", "Pb", "Pb", "Pb", "Pd", "Pb", "Pb", "Pd", "Pd", "Pb", "Pb", "Pb", "Pb", "Pd", "Pd", "Pb", "Pb", "Pb", "Pb", "Pd", "Pd", "Pb", "Pb", "Pb", "Pb", "Pd", "Pd", "Pb", "Pb"], "cartesian_positions_angstrom": [[1.716, 3.314, -16.174], [-2.228, 7.354, -16.154], [-4.61, 8.869, -15.711], [-0.752, 4.774, -15.828], [-3.489, 4.116, -15.545], [-7.332, 8.262, -15.316], [-0.84, 2.766, -13.642], [-2.793, 8.806, -12.616], [-1.32, 6.198, -13.209], [1.343, 4.316, -12.618], [-5.034, 10.272, -13.264], [-4.806, 6.757, -13.402], [-3.285, 4.28, -12.644], [-1.601, 8.203, -10.475], [1.54, 2.785, -10.527], [-1.666, 2.718, -10.524], [-4.711, 6.37, -9.952], [0.065, 5.44, -10.512], [1.592, 0.918, -10.069], [-3.154, 3.621, -9.795], [-0.068, 3.613, -9.941], [3.176, 3.611, -9.972], [-3.136, 9.079, -9.772], [-1.548, 6.356, -9.969], [-4.63, 8.193, -10.503], [0.028, -0.079, -10.47], [-3.138, 5.412, -10.427], [-0.023, 3.626, -7.935], [-1.56, 6.353, -7.936], [3.154, 3.631, -7.942], [-3.14, 9.077, -7.836], [-4.738, 8.171, -7.286], [-3.141, 5.463, -7.285], [0.012, 0.021, -7.292], [-0.014, 5.43, -7.274], [-1.568, 2.706, -7.272], [1.573, 2.725, -7.327], [-1.552, 8.16, -7.277], [-3.149, 3.624, -7.848], [1.578, 0.913, -7.966], [-4.716, 6.36, -7.925], [-4.726, 8.172, -5.37], [-3.142, 5.455, -5.37], [-1.562, 8.166, -5.365], [-1.568, 2.716, -5.365], [-0.005, 5.44, -5.365], [0.004, 0.01, -5.373], [1.575, 2.722, -5.39], [-6.292, 9.084, -4.822], [-4.717, 6.358, -4.817], [-3.144, 9.081, -4.835], [-3.146, 3.632, -4.828], [-1.571, 6.354, -4.814], [3.143, 3.625, -4.824], [0.004, 3.624, -4.822], [-6.291, 9.08, -2.846], [-4.718, 6.356, -2.846], [-3.145, 9.08, -2.846], [-3.145, 3.632, -2.846], [-1.573, 6.356, -2.846], [3.145, 3.632, -2.846], [0.0, 3.632, -2.846], [-4.718, 8.172, -2.178], [-3.145, 5.448, -2.178], [-1.573, 8.172, -2.178], [-1.573, 2.724, -2.178], [0.0, 5.448, -2.178], [0.0, 0.0, -2.178], [1.573, 2.724, -2.178], [-4.718, 8.172, -0.286], [-3.145, 5.448, -0.286], [-1.573, 8.172, -0.286], [-1.573, 2.724, -0.286], [0.0, 5.448, -0.286], [0.0, 0.0, -0.286], [1.573, 2.724, -0.286], [-6.291, 9.08, 0.286], [-4.718, 6.356, 0.286], [-3.145, 9.08, 0.286], [-3.145, 3.632, 0.286], [-1.573, 6.356, 0.286], [3.145, 3.632, 0.286], [0.0, 3.632, 0.286], [-6.291, 9.08, 2.252], [-4.718, 6.356, 2.252], [-3.145, 9.08, 2.252], [-3.145, 3.632, 2.252], [-1.573, 6.356, 2.252], [3.145, 3.632, 2.252], [0.0, 3.632, 2.252], [-4.718, 8.172, 2.919], [-3.145, 5.448, 2.919], [-1.573, 8.172, 2.919], [-1.573, 2.724, 2.919], [0.0, 5.448, 2.919], [0.0, 0.0, 2.919], [1.573, 2.724, 2.919], [-4.718, 8.174, 4.816], [-3.144, 5.447, 4.818], [-1.571, 8.173, 4.816], [-1.572, 2.722, 4.818], [0.002, 5.448, 4.816], [0.0, 0.002, 4.818], [1.574, 2.725, 4.819], [-6.291, 9.081, 5.387], [-4.717, 6.356, 5.382], [-3.144, 9.08, 5.38], [-3.145, 3.63, 5.389], [-1.571, 6.355, 5.383], [3.144, 3.632, 5.392], [-0.002, 3.632, 5.385], [-1.567, 6.357, 7.348], [-3.144, 9.084, 7.345], [-4.717, 6.362, 7.348], [-0.003, 3.632, 7.351], [-3.142, 3.625, 7.357], [3.142, 3.63, 7.366], [1.57, 0.912, 7.358], [-4.714, 8.178, 8.001], [-3.143, 5.448, 7.997], [-1.571, 8.174, 7.998], [4.717, 2.722, 8.009], [1.562, 2.728, 8.013], [-0.0, 5.446, 8.015], [-1.57, 2.724, 8.023], [-3.144, 5.456, 9.885], [-1.58, 8.187, 9.896], [-4.708, 8.197, 9.908], [-0.003, 5.425, 9.92], [-3.133, 10.883, 9.918], [1.54, 2.726, 9.924], [-1.545, 2.721, 9.932], [1.575, 0.909, 10.426], [-4.714, 6.361, 10.426], [-3.141, 3.633, 10.442], [3.136, 3.621, 10.433], [-1.573, 6.363, 10.442], [-3.135, 9.074, 10.468], [-0.007, 3.641, 10.513], [-6.313, 8.959, 12.557], [-3.031, 9.1, 12.667], [3.088, 3.225, 12.676], [-4.808, 6.633, 12.717], [-3.106, 3.61, 12.722], [-0.092, 3.708, 12.745], [-1.61, 6.457, 12.727], [0.577, 1.751, 14.84], [-6.255, 7.29, 15.069], [-1.963, 2.757, 15.092], [-4.012, 8.886, 15.322], [-0.046, 4.926, 15.389], [-1.407, 7.509, 16.743], [2.621, 3.287, 16.96], [-4.192, 6.831, 17.306], [-0.205, 2.711, 17.44], [-6.643, 8.255, 17.8], [-2.723, 4.296, 17.484], [-3.773, 8.972, 19.315], [0.185, 4.979, 19.188], [1.635, 2.36, 19.644], [-2.326, 6.427, 19.519], [-1.118, 1.673, 20.073], [-5.092, 5.746, 19.965], [-6.413, 8.204, 21.612], [-2.52, 4.155, 21.44], [3.428, 2.08, 21.985], [-0.524, 6.183, 21.882], [0.943, 3.581, 22.3], [-2.988, 7.646, 22.363]]}, "structure_relaxed_in_r2scan": {"lattice_angstrom": [[4.718, 2.724, 0.0], [-7.864, 8.172, 0.0], [2.051, 0.903, 40.068]], "species": ["Pb", "Pb", "Pd", "Pd", "Pb", "Pb", "Pb", "Pd", "Pb", "Pd", "Pb", "Pb", "Pd", "Al", "Al", "Al", "N", "Al", "N", "N", "N", "N", "N", "N", "Al", "Al", "Al", "Ga", "Ga", "Ga", "Ga", "N", "N", "N", "N", "N", "N", "N", "Ga", "Ga", "Ga", "Al", "Al", "Al", "Al", "Al", "Al", "Al", "N", "N", "N", "N", "N", "N", "N", "Ga", "Ga", "Ga", "Ga", "Ga", "Ga", "Ga", "N", "N", "N", "N", "N", "N", "N", "Al", "Al", "Al", "Al", "Al", "Al", "Al", "N", "N", "N", "N", "N", "N", "N", "Ga", "Ga", "Ga", "Ga", "Ga", "Ga", "Ga", "N", "N", "N", "N", "N", "N", "N", "Al", "Al", "Al", "Al", "Al", "Al", "Al", "N", "N", "N", "N", "N", "N", "N", "Ga", "Ga", "Ga", "Ga", "Ga", "Ga", "Ga", "N", "N", "N", "N", "N", "N", "N", "Al", "Al", "Al", "Al", "Al", "Al", "Al", "N", "N", "N", "N", "N", "N", "N", "Pd", "Pd", "Pb", "Pb", "Pb", "Pd", "Pb", "Pb", "Pd", "Pd", "Pb", "Pb", "Pb", "Pb", "Pd", "Pd", "Pb", "Pb", "Pb", "Pb", "Pd", "Pd", "Pb", "Pb", "Pb", "Pb", "Pd", "Pd", "Pb", "Pb"], "cartesian_positions_angstrom": [[1.737, 3.468, -16.073], [-2.204, 7.49, -16.104], [-4.578, 8.986, -15.662], [-0.789, 4.859, -15.76], [-3.523, 4.23, -15.584], [-7.299, 8.377, -15.284], [-0.768, 2.822, -13.626], [-2.699, 8.757, -12.673], [-1.258, 6.238, -13.196], [1.43, 4.381, -12.599], [-4.905, 10.325, -13.173], [-4.778, 6.808, -13.425], [-3.244, 4.362, -12.726], [-1.605, 8.189, -10.493], [1.538, 2.788, -10.534], [-1.684, 2.698, -10.521], [-4.713, 6.358, -9.95], [0.058, 5.423, -10.526], [1.576, 0.91, -10.038], [-3.166, 3.613, -9.792], [-0.079, 3.597, -9.929], [3.167, 3.602, -9.93], [-3.146, 9.07, -9.789], [-1.555, 6.346, -9.954], [-4.648, 8.182, -10.525], [0.009, -0.082, -10.495], [-3.14, 5.393, -10.475], [-0.03, 3.616, -7.949], [-1.566, 6.345, -7.959], [3.15, 3.623, -7.948], [-3.145, 9.071, -7.864], [-4.744, 8.164, -7.283], [-3.147, 5.459, -7.277], [0.01, 0.011, -7.28], [-0.02, 5.424, -7.266], [-1.576, 2.7, -7.259], [1.566, 2.714, -7.314], [-1.556, 8.153, -7.275], [-3.156, 3.619, -7.868], [1.57, 0.905, -7.99], [-4.719, 6.352, -7.953], [-4.731, 8.167, -5.379], [-3.147, 5.452, -5.376], [-1.566, 8.162, -5.375], [-1.573, 2.713, -5.369], [-0.009, 5.437, -5.372], [0.002, 0.004, -5.379], [1.57, 2.717, -5.396], [-6.294, 9.08, -4.812], [-4.72, 6.355, -4.81], [-3.147, 9.076, -4.825], [-3.149, 3.629, -4.817], [-1.574, 6.351, -4.806], [3.14, 3.621, -4.815], [0.001, 3.622, -4.812], [-6.291, 9.08, -2.846], [-4.718, 6.356, -2.846], [-3.145, 9.08, -2.846], [-3.145, 3.632, -2.846], [-1.573, 6.356, -2.846], [3.145, 3.632, -2.846], [0.0, 3.632, -2.846], [-4.718, 8.172, -2.178], [-3.145, 5.448, -2.178], [-1.573, 8.172, -2.178], [-1.573, 2.724, -2.178], [0.0, 5.448, -2.178], [0.0, 0.0, -2.178], [1.573, 2.724, -2.178], [-4.718, 8.172, -0.286], [-3.145, 5.448, -0.286], [-1.573, 8.172, -0.286], [-1.573, 2.724, -0.286], [0.0, 5.448, -0.286], [0.0, 0.0, -0.286], [1.573, 2.724, -0.286], [-6.291, 9.08, 0.286], [-4.718, 6.356, 0.286], [-3.145, 9.08, 0.286], [-3.145, 3.632, 0.286], [-1.573, 6.356, 0.286], [3.145, 3.632, 0.286], [0.0, 3.632, 0.286], [-6.291, 9.08, 2.252], [-4.718, 6.356, 2.252], [-3.145, 9.08, 2.252], [-3.145, 3.632, 2.252], [-1.573, 6.356, 2.252], [3.145, 3.632, 2.252], [0.0, 3.632, 2.252], [-4.718, 8.172, 2.919], [-3.145, 5.448, 2.919], [-1.573, 8.172, 2.919], [-1.573, 2.724, 2.919], [0.0, 5.448, 2.919], [0.0, 0.0, 2.919], [1.573, 2.724, 2.919], [-4.72, 8.171, 4.821], [-3.145, 5.445, 4.822], [-1.572, 8.171, 4.82], [-1.574, 2.72, 4.822], [-0.0, 5.445, 4.821], [-0.002, 0.001, 4.822], [1.572, 2.723, 4.824], [-6.292, 9.079, 5.38], [-4.717, 6.354, 5.378], [-3.145, 9.079, 5.374], [-3.146, 3.628, 5.385], [-1.572, 6.354, 5.38], [3.144, 3.631, 5.386], [-0.004, 3.63, 5.38], [-1.567, 6.352, 7.351], [-3.146, 9.079, 7.343], [-4.718, 6.358, 7.35], [-0.007, 3.628, 7.353], [-3.144, 3.62, 7.361], [3.14, 3.626, 7.366], [1.567, 0.907, 7.357], [-4.715, 8.174, 7.988], [-3.144, 5.443, 7.991], [-1.572, 8.169, 7.99], [4.715, 2.716, 7.998], [1.559, 2.723, 8.001], [-0.002, 5.441, 8.012], [-1.572, 2.719, 8.017], [-3.143, 5.453, 9.884], [-1.582, 8.181, 9.893], [-4.712, 8.196, 9.898], [-0.005, 5.419, 9.925], [-3.134, 10.875, 9.912], [1.534, 2.715, 9.913], [-1.552, 2.714, 9.934], [1.571, 0.902, 10.406], [-4.716, 6.364, 10.407], [-3.143, 3.627, 10.435], [3.131, 3.607, 10.419], [-1.57, 6.361, 10.438], [-3.137, 9.068, 10.455], [-0.009, 3.63, 10.5], [-6.377, 8.935, 12.544], [-3.084, 9.052, 12.66], [3.067, 3.192, 12.658], [-4.804, 6.631, 12.694], [-3.112, 3.662, 12.724], [-0.084, 3.662, 12.724], [-1.592, 6.468, 12.74], [0.565, 1.722, 14.853], [-6.209, 7.275, 15.056], [-1.994, 2.737, 15.1], [-4.004, 8.946, 15.325], [-0.046, 4.877, 15.385], [-1.381, 7.504, 16.722], [2.61, 3.276, 16.955], [-4.172, 6.852, 17.233], [-0.208, 2.696, 17.454], [-6.627, 8.265, 17.812], [-2.702, 4.324, 17.483], [-3.756, 8.979, 19.313], [0.196, 5.005, 19.132], [1.702, 2.375, 19.624], [-2.301, 6.472, 19.48], [-1.072, 1.705, 20.131], [-5.07, 5.778, 19.996], [-6.386, 8.253, 21.678], [-2.51, 4.195, 21.457], [3.447, 2.142, 22.051], [-0.515, 6.225, 21.89], [0.959, 3.633, 22.292], [-2.971, 7.683, 22.397]]}}, {"contact_face": "(101)", "contact_strains_percent": [-0.1, -4.9], "area_angstrom2": 60.0, "formula": "Al35Ga28N63Pb25Pd13", "electron_barrier_eV": 2.95, "hole_barrier_eV": 1.24, "interface_energy_J_per_m2": 1.89, "rough_electron_barrier_at_the_opposite_face_eV": 0.86, "k_mesh": [6, 2, 1], "largest_force_eV_per_angstrom": 0.104, "relaxation_settled": true, "thickest_mixed_layer_angstrom": 0.0, "contact_atoms": 38, "contact_atoms_over_3.6_angstrom_from_the_semiconductors": 24, "structure_from_the_learned_potential": {"lattice_angstrom": [[4.718, 2.724, 0.0], [-7.864, 8.172, 0.0], [-1.79, -1.168, 38.359]], "species": ["Pb", "Pb", "Pd", "Pd", "Pb", "Pb", "Pb", "Pd", "Pb", "Pb", "Pd", "Pb", "Pd", "Al", "Al", "N", "Al", "Al", "Al", "N", "N", "N", "N", "N", "N", "Al", "Al", "Ga", "Ga", "Ga", "Ga", "N", "N", "Ga", "Ga", "N", "N", "N", "N", "N", "Ga", "Al", "Al", "Al", "Al", "Al", "Al", "Al", "N", "N", "N", "N", "N", "N", "N", "Ga", "Ga", "Ga", "Ga", "Ga", "Ga", "Ga", "N", "N", "N", "N", "N", "N", "N", "Al", "Al", "Al", "Al", "Al", "Al", "Al", "N", "N", "N", "N", "N", "N", "N", "Ga", "Ga", "Ga", "Ga", "Ga", "Ga", "Ga", "N", "N", "N", "N", "N", "N", "N", "Al", "Al", "Al", "Al", "Al", "Al", "Al", "N", "N", "N", "N", "N", "N", "N", "Ga", "Ga", "Ga", "Ga", "Ga", "Ga", "Ga", "N", "N", "N", "N", "N", "N", "N", "Al", "Al", "Al", "Al", "Al", "Al", "Al", "N", "N", "N", "N", "N", "N", "N", "Pd", "Pd", "Pb", "Pb", "Pb", "Pb", "Pb", "Pb", "Pb", "Pd", "Pd", "Pb", "Pb", "Pb", "Pb", "Pd", "Pd", "Pb", "Pb", "Pb", "Pb", "Pd", "Pd", "Pb", "Pb"], "cartesian_positions_angstrom": [[0.904, 4.376, -16.063], [-3.009, 8.486, -16.007], [-0.606, 6.932, -15.584], [3.386, 3.025, -15.63], [1.416, 0.893, -15.339], [-2.567, 4.828, -15.154], [-1.111, 2.288, -13.373], [-2.482, 6.904, -12.715], [-0.031, 5.498, -13.169], [-3.806, 9.681, -13.149], [1.577, 3.127, -13.231], [-5.137, 6.176, -13.349], [1.488, 0.478, -12.49], [-1.626, 8.112, -10.513], [1.579, 2.701, -10.619], [-4.76, 6.333, -9.947], [-1.557, 2.714, -10.457], [-7.822, 8.171, -10.396], [0.008, 5.466, -10.349], [0.023, 3.628, -9.955], [-3.118, 3.681, -10.001], [-1.556, 6.346, -9.827], [-3.171, 9.059, -9.91], [3.147, 3.617, -9.958], [1.58, 0.938, -9.831], [-3.122, 5.54, -10.541], [-4.76, 8.161, -10.445], [-3.15, 9.07, -7.904], [0.019, 3.62, -7.933], [-1.575, 6.359, -7.87], [3.138, 3.623, -7.939], [-3.156, 5.449, -7.283], [-4.716, 8.156, -7.277], [-3.129, 3.654, -7.935], [1.577, 0.918, -7.864], [0.023, 5.443, -7.308], [-1.566, 2.724, -7.32], [4.707, 2.721, -7.289], [1.577, 2.736, -7.271], [-1.575, 8.177, -7.271], [-4.731, 6.346, -7.933], [-4.715, 8.165, -5.365], [-3.148, 5.446, -5.368], [-1.572, 8.176, -5.363], [-1.57, 2.724, -5.385], [0.009, 5.445, -5.38], [-0.004, -0.001, -5.371], [1.576, 2.729, -5.363], [-6.291, 9.079, -4.827], [-4.717, 6.353, -4.815], [-3.147, 9.08, -4.82], [-3.142, 3.628, -4.829], [-1.569, 6.352, -4.832], [3.147, 3.637, -4.823], [-0.002, 3.632, -4.828], [-6.291, 9.08, -2.846], [-4.718, 6.356, -2.846], [-3.145, 9.08, -2.846], [-3.145, 3.632, -2.846], [-1.573, 6.356, -2.846], [3.145, 3.632, -2.846], [0.0, 3.632, -2.846], [-4.718, 8.172, -2.178], [-3.145, 5.448, -2.178], [-1.573, 8.172, -2.178], [-1.573, 2.724, -2.178], [0.0, 5.448, -2.178], [0.0, 0.0, -2.178], [1.573, 2.724, -2.178], [-4.718, 8.172, -0.286], [-3.145, 5.448, -0.286], [-1.573, 8.172, -0.286], [-1.573, 2.724, -0.286], [0.0, 5.448, -0.286], [0.0, 0.0, -0.286], [1.573, 2.724, -0.286], [-6.291, 9.08, 0.286], [-4.718, 6.356, 0.286], [-3.145, 9.08, 0.286], [-3.145, 3.632, 0.286], [-1.573, 6.356, 0.286], [3.145, 3.632, 0.286], [0.0, 3.632, 0.286], [-6.291, 9.08, 2.252], [-4.718, 6.356, 2.252], [-3.145, 9.08, 2.252], [-3.145, 3.632, 2.252], [-1.573, 6.356, 2.252], [3.145, 3.632, 2.252], [0.0, 3.632, 2.252], [-4.718, 8.172, 2.919], [-3.145, 5.448, 2.919], [-1.573, 8.172, 2.919], [-1.573, 2.724, 2.919], [0.0, 5.448, 2.919], [0.0, 0.0, 2.919], [1.573, 2.724, 2.919], [-4.718, 8.173, 4.818], [-3.145, 5.448, 4.818], [-1.572, 8.173, 4.816], [-1.572, 2.724, 4.817], [0.001, 5.448, 4.817], [0.002, 0.001, 4.817], [1.575, 2.724, 4.817], [-6.291, 9.08, 5.388], [-4.718, 6.356, 5.386], [-3.145, 9.08, 5.384], [-3.145, 3.631, 5.386], [-1.573, 6.356, 5.384], [3.146, 3.632, 5.386], [0.001, 3.632, 5.384], [-1.572, 6.358, 7.351], [-3.145, 9.081, 7.35], [0.002, 3.633, 7.351], [3.148, 3.633, 7.354], [-4.722, 6.357, 7.354], [-3.144, 3.63, 7.354], [1.573, 0.911, 7.358], [-3.147, 5.448, 8.002], [-4.717, 8.173, 8.006], [-3.145, 10.895, 8.009], [-1.57, 2.724, 8.008], [1.574, 2.729, 8.009], [-0.003, 5.449, 8.008], [-1.576, 8.171, 8.01], [-3.153, 5.449, 9.897], [-4.7, 8.177, 9.91], [-3.145, 10.883, 9.914], [1.568, 2.744, 9.914], [-0.001, 5.432, 9.911], [-1.552, 2.724, 9.912], [-1.588, 8.18, 9.916], [1.577, 0.913, 10.432], [-3.144, 3.632, 10.437], [-4.724, 6.353, 10.446], [-1.577, 6.352, 10.455], [-3.145, 9.083, 10.475], [3.153, 3.634, 10.465], [0.001, 3.632, 10.471], [-3.208, 9.019, 12.67], [0.073, 3.683, 12.66], [1.613, 0.981, 12.71], [-3.052, 3.503, 12.735], [-1.566, 6.328, 12.757], [-4.835, 6.423, 12.791], [3.251, 3.581, 12.816], [-3.36, 8.306, 15.365], [0.501, 3.962, 15.373], [-1.524, 2.078, 15.951], [-5.318, 6.282, 16.001], [-3.059, 4.576, 16.036], [0.884, 0.498, 16.062], [-1.201, 6.642, 17.598], [2.757, 2.518, 17.636], [1.25, 5.179, 18.03], [-2.604, 9.266, 18.097], [-0.718, 3.145, 18.489], [-4.567, 7.222, 18.546], [-3.268, 4.727, 20.007], [0.697, 0.674, 19.929], [-0.527, 5.445, 20.404], [-4.437, 9.514, 20.414], [1.964, 3.939, 20.712], [-1.946, 8.003, 20.818]]}, "structure_relaxed_in_r2scan": {"lattice_angstrom": [[4.718, 2.724, 0.0], [-7.864, 8.172, 0.0], [-1.659, -1.22, 38.395]], "species": ["Pb", "Pb", "Pd", "Pd", "Pb", "Pb", "Pb", "Pd", "Pb", "Pb", "Pd", "Pb", "Pd", "Al", "Al", "N", "Al", "Al", "Al", "N", "N", "N", "N", "N", "N", "Al", "Al", "Ga", "Ga", "Ga", "Ga", "N", "N", "Ga", "Ga", "N", "N", "N", "N", "N", "Ga", "Al", "Al", "Al", "Al", "Al", "Al", "Al", "N", "N", "N", "N", "N", "N", "N", "Ga", "Ga", "Ga", "Ga", "Ga", "Ga", "Ga", "N", "N", "N", "N", "N", "N", "N", "Al", "Al", "Al", "Al", "Al", "Al", "Al", "N", "N", "N", "N", "N", "N", "N", "Ga", "Ga", "Ga", "Ga", "Ga", "Ga", "Ga", "N", "N", "N", "N", "N", "N", "N", "Al", "Al", "Al", "Al", "Al", "Al", "Al", "N", "N", "N", "N", "N", "N", "N", "Ga", "Ga", "Ga", "Ga", "Ga", "Ga", "Ga", "N", "N", "N", "N", "N", "N", "N", "Al", "Al", "Al", "Al", "Al", "Al", "Al", "N", "N", "N", "N", "N", "N", "N", "Pd", "Pd", "Pb", "Pb", "Pb", "Pb", "Pb", "Pb", "Pb", "Pd", "Pd", "Pb", "Pb", "Pb", "Pb", "Pd", "Pd", "Pb", "Pb", "Pb", "Pb", "Pd", "Pd", "Pb", "Pb"], "cartesian_positions_angstrom": [[0.826, 4.369, -16.03], [-3.085, 8.484, -15.97], [-0.689, 6.953, -15.539], [3.369, 3.13, -15.551], [1.418, 0.924, -15.377], [-2.627, 4.831, -15.113], [-1.152, 2.284, -13.342], [-2.571, 6.903, -12.74], [-0.112, 5.462, -13.152], [-3.85, 9.681, -13.131], [1.54, 3.103, -13.162], [-5.201, 6.138, -13.325], [1.47, 0.436, -12.527], [-1.631, 8.11, -10.531], [1.585, 2.71, -10.611], [-4.76, 6.333, -9.939], [-1.552, 2.715, -10.469], [-7.824, 8.164, -10.432], [0.008, 5.465, -10.366], [0.023, 3.63, -9.936], [-3.116, 3.68, -9.994], [-1.555, 6.343, -9.83], [-3.169, 9.061, -9.903], [3.154, 3.622, -9.94], [1.578, 0.938, -9.843], [-3.125, 5.55, -10.573], [-4.757, 8.156, -10.477], [-3.15, 9.069, -7.924], [0.019, 3.621, -7.94], [-1.576, 6.358, -7.888], [3.144, 3.621, -7.949], [-3.157, 5.448, -7.278], [-4.717, 8.156, -7.275], [-3.129, 3.656, -7.956], [1.578, 0.914, -7.891], [0.024, 5.446, -7.301], [-1.568, 2.725, -7.31], [4.712, 2.719, -7.28], [1.58, 2.732, -7.268], [-1.576, 8.177, -7.266], [-4.732, 6.346, -7.952], [-4.716, 8.166, -5.373], [-3.149, 5.445, -5.374], [-1.572, 8.175, -5.369], [-1.571, 2.724, -5.389], [0.01, 5.446, -5.385], [-0.003, -0.001, -5.375], [1.576, 2.728, -5.369], [-6.29, 9.079, -4.821], [-4.717, 6.353, -4.811], [-3.147, 9.08, -4.815], [-3.141, 3.63, -4.822], [-1.569, 6.352, -4.826], [3.147, 3.637, -4.818], [-0.001, 3.632, -4.823], [-6.291, 9.08, -2.846], [-4.718, 6.356, -2.846], [-3.145, 9.08, -2.846], [-3.145, 3.632, -2.846], [-1.573, 6.356, -2.846], [3.145, 3.632, -2.846], [0.0, 3.632, -2.846], [-4.718, 8.172, -2.178], [-3.145, 5.448, -2.178], [-1.573, 8.172, -2.178], [-1.573, 2.724, -2.178], [0.0, 5.448, -2.178], [0.0, 0.0, -2.178], [1.573, 2.724, -2.178], [-4.718, 8.172, -0.286], [-3.145, 5.448, -0.286], [-1.573, 8.172, -0.286], [-1.573, 2.724, -0.286], [0.0, 5.448, -0.286], [0.0, 0.0, -0.286], [1.573, 2.724, -0.286], [-6.291, 9.08, 0.286], [-4.718, 6.356, 0.286], [-3.145, 9.08, 0.286], [-3.145, 3.632, 0.286], [-1.573, 6.356, 0.286], [3.145, 3.632, 0.286], [0.0, 3.632, 0.286], [-6.291, 9.08, 2.252], [-4.718, 6.356, 2.252], [-3.145, 9.08, 2.252], [-3.145, 3.632, 2.252], [-1.573, 6.356, 2.252], [3.145, 3.632, 2.252], [0.0, 3.632, 2.252], [-4.718, 8.172, 2.919], [-3.145, 5.448, 2.919], [-1.573, 8.172, 2.919], [-1.573, 2.724, 2.919], [0.0, 5.448, 2.919], [0.0, 0.0, 2.919], [1.573, 2.724, 2.919], [-4.718, 8.176, 4.82], [-3.145, 5.451, 4.82], [-1.572, 8.176, 4.819], [-1.571, 2.727, 4.82], [0.001, 5.451, 4.819], [0.002, 0.004, 4.82], [1.575, 2.727, 4.821], [-6.29, 9.083, 5.384], [-4.718, 6.36, 5.381], [-3.144, 9.084, 5.381], [-3.144, 3.635, 5.379], [-1.572, 6.36, 5.379], [3.148, 3.635, 5.381], [0.002, 3.635, 5.38], [-1.57, 6.365, 7.348], [-3.144, 9.088, 7.351], [0.006, 3.638, 7.351], [3.152, 3.637, 7.354], [-4.721, 6.364, 7.352], [-3.142, 3.636, 7.349], [1.576, 0.916, 7.358], [-3.145, 5.456, 7.991], [-4.713, 8.179, 8.004], [-3.14, 10.901, 8.008], [-1.568, 2.731, 7.997], [1.579, 2.734, 8.002], [0.001, 5.457, 7.995], [-1.574, 8.179, 8.003], [-3.15, 5.46, 9.886], [-4.698, 8.187, 9.911], [-3.141, 10.892, 9.918], [1.574, 2.754, 9.911], [-0.001, 5.442, 9.9], [-1.546, 2.737, 9.903], [-1.589, 8.188, 9.912], [1.582, 0.924, 10.434], [-3.141, 3.644, 10.422], [-4.724, 6.362, 10.437], [-1.576, 6.362, 10.44], [-3.143, 9.091, 10.473], [3.159, 3.648, 10.452], [0.007, 3.645, 10.441], [-3.219, 9.023, 12.679], [0.1, 3.725, 12.632], [1.665, 1.009, 12.715], [-3.079, 3.526, 12.715], [-1.575, 6.323, 12.745], [-4.824, 6.389, 12.764], [3.279, 3.644, 12.792], [-3.422, 8.275, 15.332], [0.428, 3.851, 15.307], [-1.62, 1.995, 16.08], [-5.368, 6.229, 16.021], [-3.126, 4.504, 15.974], [0.8, 0.423, 15.999], [-1.275, 6.588, 17.521], [2.7, 2.429, 17.653], [1.19, 5.256, 18.146], [-2.639, 9.236, 18.134], [-0.724, 3.169, 18.489], [-4.586, 7.199, 18.531], [-3.274, 4.728, 20.025], [0.711, 0.652, 19.894], [-0.51, 5.392, 20.531], [-4.411, 9.476, 20.515], [2.002, 3.917, 20.714], [-1.923, 7.961, 20.851]]}}, {"contact_face": "(112)", "contact_strains_percent": [-3.7, -4.7], "area_angstrom2": 51.4, "formula": "Al30Ga24N54Pb18Pd12", "electron_barrier_eV": 2.97, "hole_barrier_eV": 1.22, "interface_energy_J_per_m2": 1.91, "rough_electron_barrier_at_the_opposite_face_eV": 1.13, "k_mesh": [6, 4, 1], "largest_force_eV_per_angstrom": 0.112, "relaxation_settled": true, "thickest_mixed_layer_angstrom": 0.0, "contact_atoms": 30, "contact_atoms_over_3.6_angstrom_from_the_semiconductors": 18, "structure_from_the_learned_potential": {"lattice_angstrom": [[4.718, 2.724, 0.0], [-4.718, 8.172, 0.0], [2.681, -4.485, 36.59]], "species": ["Pb", "Pb", "Pd", "Pd", "Pb", "Pb", "Pb", "Pd", "Al", "Al", "Al", "N", "N", "N", "N", "N", "N", "Al", "Al", "Al", "Ga", "Ga", "Ga", "Ga", "Ga", "N", "N", "N", "N", "N", "N", "Ga", "Al", "Al", "Al", "Al", "Al", "Al", "N", "N", "N", "N", "N", "N", "Ga", "Ga", "Ga", "Ga", "Ga", "Ga", "N", "N", "N", "N", "N", "N", "Al", "Al", "Al", "Al", "Al", "Al", "N", "N", "N", "N", "N", "N", "Ga", "Ga", "Ga", "Ga", "Ga", "Ga", "N", "N", "N", "N", "N", "N", "Al", "Al", "Al", "Al", "Al", "Al", "N", "N", "N", "N", "N", "N", "Ga", "Ga", "Ga", "Ga", "Ga", "Ga", "N", "N", "N", "N", "N", "N", "Al", "Al", "Al", "Al", "Al", "Al", "N", "N", "N", "N", "N", "N", "Pd", "Pd", "Pd", "Pb", "Pb", "Pb", "Pb", "Pd", "Pb", "Pd", "Pb", "Pb", "Pd", "Pd", "Pb", "Pb", "Pb", "Pb", "Pd", "Pd", "Pb", "Pb"], "cartesian_positions_angstrom": [[-0.715, 10.47, -15.285], [-2.059, 4.24, -14.516], [2.758, 4.44, -12.795], [0.498, 8.311, -12.798], [0.594, 2.289, -13.594], [-2.449, 7.519, -13.589], [0.281, 5.589, -13.084], [-1.544, 9.997, -12.535], [1.533, 8.193, -10.496], [4.637, 2.675, -10.476], [-1.535, 8.241, -10.53], [0.026, 3.602, -9.997], [-1.585, 6.387, -9.997], [-3.196, 9.048, -9.989], [0.003, 9.077, -9.812], [1.612, 6.375, -9.921], [3.148, 3.632, -9.811], [-1.57, 2.675, -10.494], [0.02, 5.457, -10.368], [1.657, 2.717, -10.529], [-0.001, 9.081, -7.864], [-1.585, 6.372, -7.948], [-3.161, 9.069, -7.95], [1.595, 6.367, -7.919], [3.147, 3.628, -7.863], [0.0, 5.447, -7.338], [1.564, 2.708, -7.286], [-1.564, 2.734, -7.277], [-1.589, 8.171, -7.287], [1.586, 8.172, -7.278], [0.006, 10.898, -7.254], [0.009, 3.612, -7.947], [1.579, 8.171, -5.368], [-1.579, 8.169, -5.372], [3.149, 5.453, -5.368], [0.001, 5.448, -5.395], [0.005, 0.001, -5.356], [1.57, 2.718, -5.372], [-0.001, 9.074, -4.822], [-3.144, 9.08, -4.81], [1.57, 6.353, -4.827], [-1.568, 6.353, -4.824], [3.142, 3.633, -4.822], [0.002, 3.637, -4.825], [0.0, 9.08, -2.846], [-3.145, 9.08, -2.846], [1.573, 6.356, -2.846], [-1.573, 6.356, -2.846], [3.145, 3.632, -2.846], [0.0, 3.632, -2.846], [1.573, 8.172, -2.178], [-1.573, 8.172, -2.178], [3.145, 5.448, -2.178], [0.0, 5.448, -2.178], [0.0, 0.0, -2.178], [1.573, 2.724, -2.178], [1.573, 8.172, -0.286], [-1.573, 8.172, -0.286], [3.145, 5.448, -0.286], [0.0, 5.448, -0.286], [0.0, 0.0, -0.286], [1.573, 2.724, -0.286], [0.0, 9.08, 0.286], [-3.145, 9.08, 0.286], [1.573, 6.356, 0.286], [-1.573, 6.356, 0.286], [3.145, 3.632, 0.286], [0.0, 3.632, 0.286], [0.0, 9.08, 2.252], [-3.145, 9.08, 2.252], [1.573, 6.356, 2.252], [-1.573, 6.356, 2.252], [3.145, 3.632, 2.252], [0.0, 3.632, 2.252], [1.573, 8.172, 2.919], [-1.573, 8.172, 2.919], [3.145, 5.448, 2.919], [0.0, 5.448, 2.919], [0.0, 0.0, 2.919], [1.573, 2.724, 2.919], [1.572, 8.174, 4.818], [-1.571, 8.171, 4.819], [3.147, 5.451, 4.818], [0.002, 5.448, 4.819], [0.001, -0.002, 4.817], [1.574, 2.724, 4.818], [-0.0, 9.079, 5.39], [-3.145, 9.077, 5.381], [1.572, 6.359, 5.386], [-1.573, 6.354, 5.386], [3.147, 3.633, 5.379], [0.002, 3.632, 5.386], [3.15, 3.636, 7.344], [-3.145, 9.073, 7.348], [1.571, 6.367, 7.356], [-1.575, 6.351, 7.355], [0.007, 3.633, 7.357], [-0.004, 9.081, 7.364], [1.584, 2.717, 7.992], [-1.576, 2.729, 7.997], [-1.577, 8.164, 8.006], [-0.002, 0.004, 8.009], [0.003, 5.452, 8.006], [-3.15, 5.456, 8.027], [1.61, 2.705, 9.891], [3.145, 5.443, 9.898], [0.002, 5.458, 9.911], [-1.588, 8.14, 9.912], [-0.002, 0.018, 9.92], [-3.149, 5.467, 9.943], [0.023, 3.623, 10.387], [3.145, 3.648, 10.456], [-3.14, 9.07, 10.45], [-0.032, 9.084, 10.45], [1.576, 6.37, 10.46], [-1.564, 6.335, 10.478], [-1.277, 6.338, 12.62], [3.106, 3.832, 12.644], [-3.38, 8.91, 12.617], [0.261, 3.48, 12.631], [-0.63, 9.341, 12.664], [1.737, 6.495, 12.781], [-2.789, 6.908, 14.83], [-0.013, 7.551, 14.87], [0.079, 1.318, 15.068], [2.106, 3.367, 15.189], [-0.261, 4.838, 15.709], [-1.367, 9.479, 16.674], [0.877, 2.585, 17.635], [-1.416, 6.789, 17.609], [2.792, 4.728, 17.675], [1.366, 7.45, 17.461], [-3.864, 8.038, 18.554], [-0.274, 4.698, 19.363], [-2.677, 5.953, 20.296], [-0.408, 1.96, 20.274], [-0.719, 8.003, 20.23], [2.352, 2.593, 20.288]]}, "structure_relaxed_in_r2scan": {"lattice_angstrom": [[4.718, 2.724, 0.0], [-4.718, 8.172, 0.0], [2.669, -4.519, 36.633]], "species": ["Pb", "Pb", "Pd", "Pd", "Pb", "Pb", "Pb", "Pd", "Al", "Al", "Al", "N", "N", "N", "N", "N", "N", "Al", "Al", "Al", "Ga", "Ga", "Ga", "Ga", "Ga", "N", "N", "N", "N", "N", "N", "Ga", "Al", "Al", "Al", "Al", "Al", "Al", "N", "N", "N", "N", "N", "N", "Ga", "Ga", "Ga", "Ga", "Ga", "Ga", "N", "N", "N", "N", "N", "N", "Al", "Al", "Al", "Al", "Al", "Al", "N", "N", "N", "N", "N", "N", "Ga", "Ga", "Ga", "Ga", "Ga", "Ga", "N", "N", "N", "N", "N", "N", "Al", "Al", "Al", "Al", "Al", "Al", "N", "N", "N", "N", "N", "N", "Ga", "Ga", "Ga", "Ga", "Ga", "Ga", "N", "N", "N", "N", "N", "N", "Al", "Al", "Al", "Al", "Al", "Al", "N", "N", "N", "N", "N", "N", "Pd", "Pd", "Pd", "Pb", "Pb", "Pb", "Pb", "Pd", "Pb", "Pd", "Pb", "Pb", "Pd", "Pd", "Pb", "Pb", "Pb", "Pb", "Pd", "Pd", "Pb", "Pb"], "cartesian_positions_angstrom": [[-0.693, 10.514, -15.301], [-2.048, 4.272, -14.524], [2.799, 4.505, -12.854], [0.578, 8.325, -12.847], [0.639, 2.326, -13.559], [-2.388, 7.547, -13.547], [0.299, 5.604, -13.118], [-1.496, 10.026, -12.538], [1.528, 8.195, -10.52], [4.632, 2.671, -10.477], [-1.547, 8.254, -10.527], [0.024, 3.604, -9.99], [-1.584, 6.388, -9.988], [-3.202, 9.044, -9.95], [0.003, 9.072, -9.807], [1.609, 6.373, -9.926], [3.14, 3.635, -9.811], [-1.571, 2.67, -10.524], [0.016, 5.457, -10.388], [1.657, 2.698, -10.525], [-0.004, 9.077, -7.876], [-1.588, 6.37, -7.964], [-3.168, 9.065, -7.951], [1.595, 6.367, -7.94], [3.142, 3.628, -7.878], [-0.001, 5.446, -7.336], [1.559, 2.707, -7.281], [-1.566, 2.734, -7.275], [-1.593, 8.166, -7.28], [1.586, 8.17, -7.274], [-0.002, 10.894, -7.247], [0.006, 3.61, -7.965], [1.578, 8.169, -5.374], [-1.581, 8.167, -5.375], [3.146, 5.452, -5.374], [-0.002, 5.446, -5.402], [0.001, -0.0, -5.359], [1.565, 2.718, -5.376], [-0.002, 9.073, -4.818], [-3.146, 9.079, -4.808], [1.567, 6.352, -4.824], [-1.569, 6.352, -4.821], [3.14, 3.633, -4.818], [-0.001, 3.636, -4.821], [0.0, 9.08, -2.846], [-3.145, 9.08, -2.846], [1.573, 6.356, -2.846], [-1.573, 6.356, -2.846], [3.145, 3.632, -2.846], [0.0, 3.632, -2.846], [1.573, 8.172, -2.178], [-1.573, 8.172, -2.178], [3.145, 5.448, -2.178], [0.0, 5.448, -2.178], [0.0, 0.0, -2.178], [1.573, 2.724, -2.178], [1.573, 8.172, -0.286], [-1.573, 8.172, -0.286], [3.145, 5.448, -0.286], [0.0, 5.448, -0.286], [0.0, 0.0, -0.286], [1.573, 2.724, -0.286], [0.0, 9.08, 0.286], [-3.145, 9.08, 0.286], [1.573, 6.356, 0.286], [-1.573, 6.356, 0.286], [3.145, 3.632, 0.286], [0.0, 3.632, 0.286], [0.0, 9.08, 2.252], [-3.145, 9.08, 2.252], [1.573, 6.356, 2.252], [-1.573, 6.356, 2.252], [3.145, 3.632, 2.252], [0.0, 3.632, 2.252], [1.573, 8.172, 2.919], [-1.573, 8.172, 2.919], [3.145, 5.448, 2.919], [0.0, 5.448, 2.919], [0.0, 0.0, 2.919], [1.573, 2.724, 2.919], [1.571, 8.174, 4.817], [-1.572, 8.17, 4.818], [3.145, 5.451, 4.818], [0.0, 5.449, 4.819], [-0.0, -0.001, 4.816], [1.572, 2.724, 4.817], [-0.002, 9.08, 5.387], [-3.146, 9.078, 5.378], [1.572, 6.36, 5.384], [-1.574, 6.354, 5.384], [3.147, 3.634, 5.376], [0.001, 3.633, 5.383], [3.15, 3.636, 7.34], [-3.145, 9.072, 7.343], [1.57, 6.367, 7.353], [-1.577, 6.35, 7.353], [0.005, 3.634, 7.353], [-0.005, 9.082, 7.359], [1.584, 2.717, 7.984], [-1.575, 2.729, 7.994], [-1.577, 8.164, 8.002], [-0.003, 0.005, 8.005], [0.003, 5.451, 8.003], [-3.153, 5.455, 8.023], [1.609, 2.704, 9.879], [3.14, 5.444, 9.894], [0.002, 5.461, 9.906], [-1.594, 8.142, 9.904], [-0.005, 0.023, 9.914], [-3.151, 5.466, 9.937], [0.025, 3.622, 10.377], [3.14, 3.648, 10.449], [-3.143, 9.072, 10.448], [-0.036, 9.088, 10.448], [1.577, 6.371, 10.46], [-1.567, 6.338, 10.461], [-1.337, 6.282, 12.598], [3.13, 3.849, 12.635], [-3.39, 8.912, 12.607], [0.294, 3.496, 12.61], [-0.641, 9.344, 12.65], [1.762, 6.513, 12.78], [-2.789, 6.91, 14.83], [0.005, 7.541, 14.816], [0.055, 1.348, 15.031], [2.102, 3.353, 15.188], [-0.239, 4.864, 15.733], [-1.364, 9.452, 16.654], [0.885, 2.531, 17.616], [-1.44, 6.79, 17.62], [2.82, 4.69, 17.695], [1.358, 7.445, 17.435], [-3.854, 8.002, 18.569], [-0.274, 4.711, 19.3], [-2.632, 5.956, 20.328], [-0.401, 1.999, 20.262], [-0.685, 7.987, 20.327], [2.338, 2.647, 20.389]]}}, {"contact_face": "(112)", "contact_strains_percent": [-3.7, -4.7], "area_angstrom2": 51.4, "formula": "Al30Ga24N54Pb23Pd13", "electron_barrier_eV": 2.87, "hole_barrier_eV": 1.32, "interface_energy_J_per_m2": 1.98, "rough_electron_barrier_at_the_opposite_face_eV": 1.1, "k_mesh": [6, 4, 1], "largest_force_eV_per_angstrom": 0.087, "relaxation_settled": true, "thickest_mixed_layer_angstrom": 0.0, "contact_atoms": 36, "contact_atoms_over_3.6_angstrom_from_the_semiconductors": 24, "structure_from_the_learned_potential": {"lattice_angstrom": [[4.718, 2.724, 0.0], [-4.718, 8.172, 0.0], [-1.347, 2.837, 39.39]], "species": ["Pb", "Pb", "Pd", "Pd", "Pb", "Pb", "Pb", "Pb", "Pd", "Pd", "Pb", "Pd", "Al", "Al", "N", "Al", "Al", "N", "N", "N", "N", "N", "Al", "Al", "Ga", "Ga", "N", "Ga", "Ga", "N", "N", "N", "N", "N", "Ga", "Ga", "Al", "Al", "Al", "Al", "Al", "Al", "N", "N", "N", "N", "N", "N", "Ga", "Ga", "Ga", "Ga", "Ga", "Ga", "N", "N", "N", "N", "N", "N", "Al", "Al", "Al", "Al", "Al", "Al", "N", "N", "N", "N", "N", "N", "Ga", "Ga", "Ga", "Ga", "Ga", "Ga", "N", "N", "N", "N", "N", "N", "Al", "Al", "Al", "Al", "Al", "Al", "N", "N", "N", "N", "N", "N", "Ga", "Ga", "Ga", "Ga", "Ga", "Ga", "N", "N", "N", "N", "N", "N", "Al", "Al", "Al", "Al", "Al", "Al", "N", "N", "N", "N", "N", "N", "Pb", "Pb", "Pd", "Pd", "Pb", "Pb", "Pd", "Pd", "Pb", "Pb", "Pb", "Pb", "Pb", "Pb", "Pd", "Pd", "Pb", "Pb", "Pb", "Pb", "Pd", "Pd", "Pb", "Pb"], "cartesian_positions_angstrom": [[-1.28, 6.574, -16.304], [0.327, 3.794, -16.304], [-1.624, 1.725, -16.234], [-4.045, 5.913, -16.227], [0.725, 0.427, -15.191], [-2.665, 3.919, -14.48], [-0.619, 8.559, -13.564], [2.372, 3.368, -13.568], [-2.793, 6.453, -12.859], [-0.534, 2.536, -12.865], [-0.284, 5.292, -13.022], [1.589, 0.925, -12.48], [-3.121, 5.501, -10.55], [-1.512, 2.715, -10.549], [1.628, 6.385, -10.005], [1.534, 2.658, -10.471], [-1.646, 8.166, -10.471], [1.549, 0.89, -9.789], [-0.035, 9.075, -9.997], [3.126, 3.6, -9.998], [-1.562, 6.377, -9.871], [0.027, 3.625, -9.871], [0.033, 0.016, -10.52], [0.019, 5.455, -10.331], [3.142, 3.622, -7.954], [-0.01, 9.079, -7.953], [-0.022, -0.014, -7.284], [-1.576, 6.366, -7.892], [0.008, 3.621, -7.893], [0.018, 5.457, -7.311], [1.582, 2.731, -7.266], [-1.56, 8.174, -7.266], [1.564, 8.175, -7.302], [3.144, 5.436, -7.302], [1.566, 0.902, -7.834], [1.6, 6.37, -7.95], [1.57, 8.171, -5.378], [-1.565, 8.171, -5.36], [3.144, 5.444, -5.379], [0.007, 5.45, -5.383], [-0.008, -0.006, -5.37], [1.577, 2.729, -5.36], [0.004, 9.078, -4.816], [-3.148, 9.077, -4.826], [1.574, 6.356, -4.828], [-1.571, 6.35, -4.83], [3.146, 3.634, -4.816], [-0.003, 3.634, -4.83], [0.0, 9.08, -2.846], [-3.145, 9.08, -2.846], [1.573, 6.356, -2.846], [-1.573, 6.356, -2.846], [3.145, 3.632, -2.846], [0.0, 3.632, -2.846], [1.573, 8.172, -2.178], [-1.573, 8.172, -2.178], [3.145, 5.448, -2.178], [0.0, 5.448, -2.178], [0.0, 0.0, -2.178], [1.573, 2.724, -2.178], [1.573, 8.172, -0.286], [-1.573, 8.172, -0.286], [3.145, 5.448, -0.286], [0.0, 5.448, -0.286], [0.0, 0.0, -0.286], [1.573, 2.724, -0.286], [0.0, 9.08, 0.286], [-3.145, 9.08, 0.286], [1.573, 6.356, 0.286], [-1.573, 6.356, 0.286], [3.145, 3.632, 0.286], [0.0, 3.632, 0.286], [0.0, 9.08, 2.252], [-3.145, 9.08, 2.252], [1.573, 6.356, 2.252], [-1.573, 6.356, 2.252], [3.145, 3.632, 2.252], [0.0, 3.632, 2.252], [1.573, 8.172, 2.919], [-1.573, 8.172, 2.919], [3.145, 5.448, 2.919], [0.0, 5.448, 2.919], [0.0, 0.0, 2.919], [1.573, 2.724, 2.919], [1.574, 8.172, 4.819], [-1.57, 8.173, 4.824], [3.146, 5.448, 4.818], [0.001, 5.447, 4.819], [0.002, 0.001, 4.819], [1.573, 2.725, 4.819], [0.004, 9.082, 5.381], [-3.147, 9.083, 5.383], [1.574, 6.354, 5.383], [-1.57, 6.352, 5.383], [3.144, 3.633, 5.383], [-0.002, 3.631, 5.389], [1.574, 6.358, 7.353], [3.148, 3.633, 7.353], [-1.572, 6.348, 7.355], [1.566, 0.914, 7.355], [-0.005, 3.629, 7.36], [0.01, 9.087, 7.357], [-1.573, 8.173, 7.964], [-3.142, 5.443, 8.005], [-0.004, 0.007, 8.006], [0.008, 5.444, 8.01], [1.573, 2.735, 8.011], [3.137, 5.444, 8.018], [-1.527, 8.197, 9.854], [0.024, 5.436, 9.914], [1.575, 2.75, 9.916], [1.533, 8.181, 9.933], [-0.013, 10.857, 9.933], [3.122, 5.434, 9.927], [-0.008, 9.076, 10.444], [-3.137, 9.082, 10.383], [-1.566, 6.362, 10.382], [-0.018, 3.621, 10.466], [1.569, 6.365, 10.497], [3.152, 3.624, 10.499], [-1.346, 6.482, 12.615], [-2.918, 9.206, 12.616], [3.55, 3.345, 12.637], [1.528, 6.851, 12.637], [-0.49, 3.345, 12.747], [0.229, 9.209, 13.819], [0.272, 0.961, 15.171], [-2.173, 5.196, 15.173], [2.238, 3.152, 15.158], [0.712, 5.798, 15.157], [-1.968, 7.937, 16.032], [-0.908, 3.103, 16.811], [-0.424, 10.615, 17.791], [1.127, 7.934, 17.794], [-0.825, 5.855, 17.714], [1.514, 1.794, 17.717], [1.583, 4.538, 18.676], [-1.998, 7.919, 19.538], [-1.534, 4.53, 20.439], [0.02, 1.841, 20.438], [2.789, 2.502, 20.421], [0.423, 6.595, 20.424], [0.472, 9.344, 21.384], [1.616, 4.556, 22.246]]}, "structure_relaxed_in_r2scan": {"lattice_angstrom": [[4.718, 2.724, 0.0], [-4.718, 8.172, 0.0], [-1.299, 2.866, 39.577]], "species": ["Pb", "Pb", "Pd", "Pd", "Pb", "Pb", "Pb", "Pb", "Pd", "Pd", "Pb", "Pd", "Al", "Al", "N", "Al", "Al", "N", "N", "N", "N", "N", "Al", "Al", "Ga", "Ga", "N", "Ga", "Ga", "N", "N", "N", "N", "N", "Ga", "Ga", "Al", "Al", "Al", "Al", "Al", "Al", "N", "N", "N", "N", "N", "N", "Ga", "Ga", "Ga", "Ga", "Ga", "Ga", "N", "N", "N", "N", "N", "N", "Al", "Al", "Al", "Al", "Al", "Al", "N", "N", "N", "N", "N", "N", "Ga", "Ga", "Ga", "Ga", "Ga", "Ga", "N", "N", "N", "N", "N", "N", "Al", "Al", "Al", "Al", "Al", "Al", "N", "N", "N", "N", "N", "N", "Ga", "Ga", "Ga", "Ga", "Ga", "Ga", "N", "N", "N", "N", "N", "N", "Al", "Al", "Al", "Al", "Al", "Al", "N", "N", "N", "N", "N", "N", "Pb", "Pb", "Pd", "Pd", "Pb", "Pb", "Pd", "Pd", "Pb", "Pb", "Pb", "Pb", "Pb", "Pb", "Pd", "Pd", "Pb", "Pb", "Pb", "Pb", "Pd", "Pd", "Pb", "Pb"], "cartesian_positions_angstrom": [[-1.33, 6.597, -16.32], [0.322, 3.736, -16.32], [-1.657, 1.672, -16.289], [-4.106, 5.914, -16.289], [0.698, 0.412, -15.269], [-2.666, 3.92, -14.533], [-0.616, 8.555, -13.542], [2.369, 3.375, -13.544], [-2.792, 6.431, -12.883], [-0.558, 2.551, -12.893], [-0.284, 5.293, -13.084], [1.562, 0.913, -12.518], [-3.127, 5.512, -10.57], [-1.507, 2.707, -10.572], [1.626, 6.386, -10.0], [1.544, 2.646, -10.472], [-1.655, 8.184, -10.473], [1.551, 0.894, -9.753], [-0.032, 9.081, -9.973], [3.133, 3.603, -9.974], [-1.559, 6.379, -9.878], [0.028, 3.631, -9.879], [0.046, 0.024, -10.526], [0.02, 5.459, -10.365], [3.142, 3.622, -7.966], [-0.01, 9.081, -7.965], [-0.024, -0.014, -7.267], [-1.575, 6.369, -7.913], [0.011, 3.622, -7.914], [0.02, 5.459, -7.306], [1.582, 2.737, -7.253], [-1.556, 8.172, -7.253], [1.566, 8.175, -7.297], [3.146, 5.44, -7.298], [1.567, 0.904, -7.833], [1.601, 6.372, -7.973], [1.571, 8.171, -5.385], [-1.563, 8.17, -5.362], [3.144, 5.447, -5.385], [0.008, 5.452, -5.39], [-0.01, -0.006, -5.368], [1.576, 2.733, -5.362], [0.006, 9.078, -4.807], [-3.147, 9.079, -4.817], [1.575, 6.357, -4.821], [-1.57, 6.35, -4.821], [3.147, 3.637, -4.807], [-0.003, 3.636, -4.821], [0.0, 9.08, -2.846], [-3.145, 9.08, -2.846], [1.573, 6.356, -2.846], [-1.573, 6.356, -2.846], [3.145, 3.632, -2.846], [0.0, 3.632, -2.846], [1.573, 8.172, -2.178], [-1.573, 8.172, -2.178], [3.145, 5.448, -2.178], [0.0, 5.448, -2.178], [0.0, 0.0, -2.178], [1.573, 2.724, -2.178], [1.573, 8.172, -0.286], [-1.573, 8.172, -0.286], [3.145, 5.448, -0.286], [0.0, 5.448, -0.286], [0.0, 0.0, -0.286], [1.573, 2.724, -0.286], [0.0, 9.08, 0.286], [-3.145, 9.08, 0.286], [1.573, 6.356, 0.286], [-1.573, 6.356, 0.286], [3.145, 3.632, 0.286], [0.0, 3.632, 0.286], [0.0, 9.08, 2.252], [-3.145, 9.08, 2.252], [1.573, 6.356, 2.252], [-1.573, 6.356, 2.252], [3.145, 3.632, 2.252], [0.0, 3.632, 2.252], [1.573, 8.172, 2.919], [-1.573, 8.172, 2.919], [3.145, 5.448, 2.919], [0.0, 5.448, 2.919], [0.0, 0.0, 2.919], [1.573, 2.724, 2.919], [1.576, 8.172, 4.817], [-1.571, 8.173, 4.819], [3.147, 5.449, 4.818], [0.001, 5.447, 4.818], [0.002, 0.002, 4.817], [1.573, 2.726, 4.818], [0.004, 9.082, 5.374], [-3.144, 9.083, 5.381], [1.574, 6.355, 5.381], [-1.569, 6.355, 5.381], [3.145, 3.633, 5.381], [0.0, 3.632, 5.386], [1.576, 6.353, 7.35], [3.145, 3.636, 7.35], [-1.565, 6.35, 7.351], [1.572, 0.917, 7.351], [-0.002, 3.63, 7.36], [0.01, 9.085, 7.337], [-1.565, 8.176, 7.975], [-3.143, 5.446, 7.992], [0.0, 0.002, 7.993], [0.008, 5.445, 8.01], [1.575, 2.732, 8.01], [3.143, 5.446, 8.014], [-1.554, 8.182, 9.86], [0.024, 5.442, 9.919], [1.58, 2.747, 9.919], [1.568, 8.159, 9.896], [-0.012, 10.898, 9.896], [3.127, 5.436, 9.926], [0.006, 9.083, 10.44], [-3.137, 9.08, 10.392], [-1.568, 6.362, 10.392], [-0.013, 3.624, 10.465], [1.574, 6.367, 10.475], [3.156, 3.626, 10.475], [-1.474, 6.343, 12.674], [-3.105, 9.166, 12.676], [3.347, 3.456, 12.657], [1.524, 6.614, 12.656], [-0.407, 3.394, 12.757], [0.076, 9.121, 12.795], [0.244, 1.025, 15.28], [-2.132, 5.142, 15.276], [2.272, 3.143, 15.206], [0.718, 5.836, 15.205], [-1.98, 7.931, 15.993], [-0.872, 3.124, 16.89], [-0.382, 10.626, 17.845], [1.155, 7.966, 17.845], [-0.785, 5.895, 17.726], [1.572, 1.811, 17.728], [1.604, 4.552, 18.734], [-2.019, 7.907, 19.578], [-1.536, 4.568, 20.588], [0.049, 1.822, 20.588], [2.812, 2.487, 20.394], [0.422, 6.628, 20.394], [0.44, 9.327, 21.503], [1.634, 4.568, 22.267]]}}], "notes_on_the_results": {"notes": ["the search could add or remove atoms at the chemical potentials given, as if from a reservoir, and the interface energy includes what that gained; had the two crystals been their only source, with pure elements left over or the alloy's proportions shifted, the same cells would give 2.01 J/m², or less if those elements reacted in turn"]}, "run_times": ["structure search with the learned potential PET-MAD, 4 runs (138 to 169 atoms): 612 to 1,089 s each on 16 vCPUs (AMD EPYC).", "r²SCAN relaxation in our DFT code, 4 runs (138 to 169 atoms): 212 to 508 s each on 16 vCPUs (AMD EPYC, Intel Xeon).", "r²SCAN single point in our DFT code (169 atoms): 1,007 s on 16 vCPUs (Intel Xeon).", "r²SCAN single point in our DFT code, 3 runs (138 to 164 atoms): 169 to 245 s each on 16 vCPUs (AMD EPYC)."]}